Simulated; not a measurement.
{"formula": "Ti2Ni2RhPtAl2", "space_group": "P-4m2", "property": "Bader charges", "method": {"name": "r²SCAN, with Bader's analysis of the density", "program": "our DFT code", "known_error": "In our tests on over 100 crystals, our DFT code's and VASP's mean charges of an element differed by 0.01 e in the median, and by about 0.3 e at most, in perchlorates, where our DFT code's match a calculation with all the electrons."}, "notes": ["Sites are numbered by element in the order of the structure's list, and are given only where an element's atoms differ by 0.05 e or more.", "A Bader charge is not an oxidation state: in a salt it's usually smaller, and in an alloy it also counts how the atoms share the space.", "Our own script averages the atoms' charges, and gives any maximum of the density on a bond between two like atoms of a non-metal or metalloid to those atoms.", "Electrons between the atoms, as in an electride, count as an atom's unless the density has a maximum there.", "The values leave out spin–orbit coupling."], "caution": "The crystal's structure or ground state is in some doubt; see the notes after the results.", "structure": {"cell": {"a": 4.196, "c": 6.209}, "sites": [["Ti", "2g", 0, 0.5, 0.2442], ["Ni", "1a", 0, 0, 0], ["Ni", "1c", 0.5, 0.5, 0.5], ["Rh", "1b", 0.5, 0.5, 0], ["Pt", "1d", 0, 0, 0.5], ["Al", "2g", 0, 0.5, 0.7529]], "relaxed_in": "r²SCAN", "starting_structure": "a calculated one from the Open Quantum Materials Database"}, "values": {"mean_charges_e": {"Ti": 1.5, "Ni": -0.83, "Rh": -2.27, "Pt": -2.55, "Al": 1.75}, "charges_of_unlike_sites_e": {"Ni1": -0.91, "Ni2": -0.75}, "mean_basin_volumes_Å3": {"Ti": 9.2, "Ni": 15.0, "Rh": 22.7, "Pt": 25.0, "Al": 6.7}}, "ground_state": {"method": "r²SCAN", "program": "our DFT code", "energy_above_hull_meV_per_atom": 30, "magnetic_order": "antiferromagnetic"}, "notes_on_the_results": {"notes": ["The remaining notes are on the crystal's structure and ground state.", "Only some starts reach its moments, and DFT often gives such a metal moments that the real one lacks, so this one's may not be real.", "In its magnetic order, a distortion shifts atoms by up to 0.01 Å, which is averaged out in the structure that is given."]}, "run_times": {"this_property": ["Our DFT code, r²SCAN single point with Bader charges (16 atoms, 384 k-points, spin-polarised): 80 s on 16 vCPUs (AMD EPYC)."]}}